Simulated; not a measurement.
{"formula": "C14H9CuN6S", "space_group": "P-1", "property": "relaxed structure and formation energy", "method": {"name": "r²SCAN+rVV10", "program": "dft", "known_error": "On molecular and organic crystals with hydrogen in our tests, none with a Hubbard U, it put 14 formation energies 0.1 eV per atom below their measured enthalpies, and made volumes 5% too small, on average. Its competing phases and elements may have used any of our builds. Put on one zero, their energies agreed within 0.13 meV per atom in nine of ten, but about one magnetic run in fifty ended in another state."}, "notes": ["The hull is built from a list of measured and predicted phases of these elements, in the same method. Most of those were relaxed by a learned potential and then loosely by DFT, which in a few left the potential's cell as it was.", "In our tests the cohesive energies of 22 transition metals missed by 0.4 eV per atom on average, and a compound carries its elements' errors in proportion.", "The formation energy leaves out zero-point energy, which matters with so much hydrogen.", "An organic compound can lie far above the hull and still keep, since its bonds change only over high barriers.", "The groups are judged by their atoms' distances, and leave out bonds to metals.", "A label such as C1 counts that element's sites, in the structure's order.", "The formation energy is relative to fcc Cu, graphite, N₂ molecules, H₂ molecules and orthorhombic S₈.", "Our list of phases has no other structure of this formula, so none was compared.", "r²SCAN+rVV10 puts Cu's and Ag's filled d levels too high, so such a compound's gap is typically 0.6 to 1.1 eV too narrow, and can close."], "caution": "Some of these results are doubtful; see the notes after them.", "values": {"formation_energy_eV_per_atom": 0.065, "energy_above_hull_meV_per_atom": 238, "cohesive_energy_eV_per_atom": 5.26, "band_gap_eV": 0.68, "gap_is_direct": true, "least_direct_gap_eV": 0.68, "density_g_per_cm3": 1.84, "volume_Å3_per_atom": 10.36, "magnetic_order": "none", "covalent_groups_of_non_metals_per_formula_unit": {"C13H9N5": 1, "CNS": 1}, "dimensions_of_bonding": 1, "is_polar": false, "nearest_neighbours_Å": {"C–H": 1.08, "C–N": 1.17, "C–C": 1.38, "C–S": 1.64, "Cu–N": 1.9}, "neighbours": {"Cu": "2 N at 1.90 and 1.97 Å (133° apart), 2 S at 2.35 and 2.50 Å and 1 Cu at 2.75 Å [CuN₂S₂, with angles of 97 to 133°]", "C1, C4, C6 and C12": "1 H at 1.08 to 1.09 Å, 1 N at 1.34 to 1.35 Å and 1 C at 1.38 to 1.39 Å (N–C–C 123 to 124°)", "C2": "1 H at 1.09 Å and 2 N at 1.33 Å (N–C–N 126°)", "C3, C5, C7 and C11": "1 H at 1.08 Å and 2 C at 1.38 to 1.40 Å (C–C–C 118 to 119°)", "C8 and C14": "3 C at 1.39 to 1.48 Å", "C9": "1 N at 1.17 Å and 1 S at 1.64 Å (N–C–S 178°)", "C10 and C13": "2 N at 1.33 to 1.34 Å and 1 C at 1.47 to 1.48 Å", "N1": "2 C at 1.35 Å (118° apart) and 1 Cu at 1.97 Å", "N2, N3, N4 and N6": "2 C at 1.33 to 1.34 Å (115 to 117° apart)", "N5": "1 C at 1.17 Å and 1 Cu at 1.90 Å (C–N–Cu 157°)", "H1, H2, H3, H4, H5, H6, H7, H8 and H9": "1 C at 1.08 to 1.09 Å", "S": "1 C at 1.64 Å and 2 Cu at 2.35 and 2.50 Å"}, "lowest_mixture_of_other_formulas": [{"formula": "C", "share_of_atoms": 0.379}, {"formula": "C3H6N6", "space_group": "P2_1/c", "share_of_atoms": 0.363, "formation_energy_eV_per_atom": -0.23}, {"formula": "NH3", "space_group": "P2_13", "share_of_atoms": 0.194, "formation_energy_eV_per_atom": -0.365, "structure_is_from": "the Materials Project"}, {"formula": "CuS", "space_group": "R-3m", "share_of_atoms": 0.065, "formation_energy_eV_per_atom": -0.291, "structure_is_from": "our own calculations"}], "energy_above_that_mixture_meV_per_atom": 238}, "structure": {"cell": {"a": 5.629, "b": 8.407, "c": 13.746, "alpha": 84.65, "beta": 83.71, "gamma": 85.66}, "sites": [["Cu", "2i", 0.1018, 0.3456, 0.004], ["C", "2i", 0.0156, 0.9584, 0.8866], ["C", "2i", 0.1266, 0.8248, 0.3718], ["C", "2i", 0.1541, 0.0654, 0.8275], ["C", "2i", 0.1747, 0.7465, 0.6334], ["C", "2i", 0.2523, 0.5875, 0.6543], ["C", "2i", 0.3094, 0.7546, 0.8671], ["C", "2i", 0.3665, 0.35, 0.4299], ["C", "2i", 0.3806, 0.0134, 0.7863], ["C", "2i", 0.389, 0.6201, 0.0843], ["C", "2i", 0.4192, 0.6291, 0.3552], ["C", "2i", 0.4601, 0.8544, 0.8082], ["C", "2i", 0.4614, 0.1938, 0.4468], ["C", "2i", 0.4717, 0.8762, 0.2798], ["C", "2i", 0.4879, 0.5379, 0.6229], ["N", "2i", 0.0896, 0.8041, 0.9065], ["N", "2i", 0.1956, 0.6718, 0.3925], ["N", "2i", 0.2545, 0.9324, 0.3163], ["N", "2i", 0.3135, 0.8554, 0.5842], ["N", "2i", 0.4225, 0.3338, 0.9449], ["N", "2i", 0.4363, 0.273, 0.701], ["H", "2i", -0.0063, 0.7902, 0.6582], ["H", "2i", 0.051, 0.1329, 0.5981], ["H", "2i", 0.0867, 0.1881, 0.8129], ["H", "2i", 0.1621, 1.0046, 0.081], ["H", "2i", 0.1327, 0.5034, 0.6939], ["H", "2i", 0.1842, 0.3848, 0.4578], ["H", "2i", 0.3632, 0.6296, 0.8835], ["H", "2i", 0.353, 0.1029, 0.487], ["H", "2i", 0.3656, 0.1923, 0.2218], ["S", "2i", 0.1277, 0.5497, 0.1227]], "relaxed_in": "r²SCAN+rVV10", "before_relaxation": {"source": "a measured one from the Crystallography Open Database", "space_group": "P-1", "cell": {"a": 5.696, "b": 8.496, "c": 14.178, "alpha": 83.64, "beta": 82.94, "gamma": 84.97}, "sites": [["Cu", "2i", 0.108, 0.3396, 0.0049], ["C", "2i", 0.0184, 0.9638, 0.8849], ["C", "2i", 0.1283, 0.8287, 0.371], ["C", "2i", 0.1563, 0.068, 0.826], ["C", "2i", 0.1829, 0.7446, 0.6331], ["C", "2i", 0.2591, 0.5858, 0.6546], ["C", "2i", 0.305, 0.7581, 0.8659], ["C", "2i", 0.3648, 0.354, 0.4306], ["C", "2i", 0.3794, 0.0134, 0.7851], ["C", "2i", 0.384, 0.6196, 0.0828], ["C", "2i", 0.4165, 0.632, 0.3553], ["C", "2i", 0.4539, 0.8548, 0.8066], ["C", "2i", 0.4584, 0.1989, 0.4474], ["C", "2i", 0.471, 0.8773, 0.2803], ["C", "2i", 0.4922, 0.5353, 0.6226], ["N", "2i", 0.0873, 0.8096, 0.9059], ["N", "2i", 0.195, 0.6759, 0.3926], ["N", "2i", 0.2552, 0.9357, 0.3159], ["N", "2i", 0.3183, 0.8524, 0.5834], ["N", "2i", 0.4326, 0.3339, 0.945], ["N", "2i", 0.4393, 0.2719, 0.701], ["H", "2i", 0.0242, 0.7782, 0.6554], ["H", "2i", 0.0253, 0.1349, 0.6022], ["H", "2i", 0.1001, 0.176, 0.8135], ["H", "2i", 0.1334, 0.9972, 0.0879], ["H", "2i", 0.155, 0.5137, 0.6901], ["H", "2i", 0.2063, 0.3844, 0.4548], ["H", "2i", 0.3576, 0.6496, 0.8795], ["H", "2i", 0.3587, 0.1241, 0.4829], ["H", "2i", 0.3943, 0.1864, 0.2192], ["S", "2i", 0.1232, 0.5481, 0.1214]]}}, "measured": ["Measured at 150 K: a = 5.696 Å, b = 8.496 Å, c = 14.178 Å, α = 83.64°, β = 82.94° and γ = 84.97° (Barnett et al., Chemical Communications, 2002; COD 7114073). The relaxed volume is 4.8% smaller. In the measured cell, the relaxed fractional coordinates put every atom but H within 0.06 Å of its measured place, and every H within 0.20 Å. A measured place of H is often rough, above all where it was found with X-rays, which hardly see H and put it too near the atom that it is bonded to."], "notes_on_the_results": {"notes": ["DFT reaches this structure both by itself and after a learned potential has taken the relaxation's first steps. No distortion of lower symmetry was looked for, except any that an order of spins or orbitals brings, so the crystal may be unstable against one.", "With a gap as narrow as this crystal's, r²SCAN+rVV10 can put the wrong valley lowest, as it does in Ge.", "Through its 2 N and 2 S, Cu shares an edge with 1 Cu. That count leaves out C.", "The strongest bonds, judged by their lengths, form chains, and the shortest contact between those is H–H at 2.17 Å. Between atoms other than H it is C–C at 3.24 Å.", "The CuS in the mixture lies 8 meV per atom below a measured form, which is in space group P6_3/mmc (COD 9009723).", "No moments survive from a start with parallel spins.", "The band gap is direct, at the zone-boundary point k = (0.5, 0, 0.5). The valence bands are as high at the zone-boundary point k = (0.5, 0, 0), to within 0.01 eV. Here k is in the reciprocal axes of the conventional cell."]}, "run_times": {"relaxation_and_ground_state": ["The learned potential PET-MAD, first guess at the structure, which DFT may not use (62 atoms): 64 s on 4 vCPUs (AMD EPYC).", "r²SCAN+rVV10 single point, 4 runs (62 atoms): from 19 s (16 k-points, spin-polarised) to 34 s (96 k-points) on 16 vCPUs (AMD EPYC), summing to 1.7 min.", "r²SCAN+rVV10 relaxation, 5 runs (62 atoms): from 18 s (30 k-points, 2 steps) to 86 s (30 k-points, 15 steps) on 16 vCPUs (AMD EPYC), summing to 3.2 min.", "r²SCAN+rVV10 single point with band energies, 2 runs (62 atoms, 40 k-points): 30 s (bands at 52 k-points) and 51 s (bands at 130 k-points) on 16 vCPUs (AMD EPYC).", "Together these used 1.7 vCPU-hours."]}}